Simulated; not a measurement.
{"formula": "LiBi3O4Cl2", "space_group": "Amm2", "property": "refractive index and optical absorption", "method": {"name": "r²SCAN with spin–orbit coupling, by independent particles, with the shift that would give HSE06's gap without the coupling, and without excitons, local fields or phonons", "program": "dft", "known_error": "In our tests it missed 15 measured gaps of compounds of Tl, Pb or Bi by 0.4 eV on average, mostly too low, and eight refractive indices were 4% too high."}, "notes": ["Each transition is smeared by 0.1 eV, which limits how well an onset is placed.", "The remaining notes are on the crystal's structure and ground state.", "With spin–orbit coupling a gap in r²SCAN is usually too narrow, so it needn't be nearer the real one than the gap without."], "structure": {"cell": {"a": 5.453, "b": 5.458, "c": 12.173}, "sites": [["Li", "2a", 0, 0, 0], ["Bi", "2a", 0, 0, 0.3543], ["Bi", "2b", 0.5, 0, 0.5451], ["Bi", "2b", 0.5, 0, 0.8576], ["O", "8f", 0.2527, 0.2463, 0.45], ["Cl", "2a", 0, 0, 0.7127], ["Cl", "2b", 0.5, 0, 0.2026]], "relaxed_in": "r²SCAN", "starting_structure": "a calculated one from the Materials Project"}, "values": {"refractive_index_at_long_wavelengths": 2.21, "electronic_permittivity": 4.9, "refractive_index_at_589_nm": 2.3, "refractive_index_at_589_nm_by_polarisation": {"along a": 2.35, "along b": 2.36, "along c": 2.19}, "birefringence_at_long_wavelengths": 0.15, "birefringence_at_589_nm": 0.173, "abbe_number": 18, "onset_of_direct_absorption_at_1_per_μm_eV": 3.73, "onset_above_band_gap_eV": 0.56, "onset_of_direct_absorption_at_10_per_μm_eV": 4.31, "direct_absorption_at_589_nm_per_μm": 0, "efficiency_of_an_ideal_solar_cell_0.5_μm_thick_by_direct_absorption_percent": 0.4}, "ground_state": {"method": "r²SCAN", "program": "dft", "energy_above_hull_meV_per_atom": 6, "magnetic_order": "none"}, "notes_on_the_results": {"notes": ["Every transition is moved up by 0.62 eV, which without the coupling would make the least direct gap 3.97 eV, as in HSE06. The coupling narrows r²SCAN's least direct gap by 0.30 eV, to 3.06 eV, which the shift makes 3.68 eV. It narrows r²SCAN's band gap by 0.42 eV, and the same change turns the 3.59 eV in HSE06 into 3.17 eV.", "Some polarisation reaches 1 per μm at 3.68 eV, and at 3.81 eV all of them do, a spread of 0.12 eV. By axis, it is first reached at 3.81 eV along a, 3.79 eV along b and 3.68 eV along c.", "Up to 11 eV, the mean ε₂, smoothed by 0.1 eV, has peaks of 6.8 at 5.8 eV and 6.3 at 7.8 eV.", "Sunlight (AM1.5G) offers 1.1 mA/cm² above the band gap of 3.17 eV, of which a film 500 nm thick on a mirror, with no reflection at its front, absorbs 0.2 by direct transitions. With only the radiative loss of a perfect absorber with that gap, a film's efficiency would be 0.4%. With so indirect a gap a real film also absorbs with a phonon's help, as silicon does, and could be far more efficient.", "Without the coupling, by the same functional and shift, absorption would reach 1 per μm at 4.12 eV, which is 0.53 eV above its band gap of 3.59 eV; the spread between polarisations would be 0.57 eV; the index at 589 nm would be 2.24; the Abbe number would be 22.2; a film's efficiency would be 0.0%.", "The remaining notes are on the crystal's structure and ground state.", "The crystal lies 6 meV per atom above another structure of this formula, one from the Materials Project in space group Cmcm.", "Without spin–orbit coupling, a wide gap in r²SCAN of an oxide of Bi is typically within about 10% of the measured edge of absorption."]}, "run_times": {"this_property": ["r²SCAN single point, 2 runs (10 atoms): 10 s (75 k-points) and 18 s (200 k-points) on 4 vCPUs (Intel Xeon).", "HSE06 single point with band energies (10 atoms, 36 k-points, bands at 4 k-points): 21 s on 16 vCPUs (Intel Xeon).", "r²SCAN+SOC single point with band energies (10 atoms, 75 k-points, with a search for the band edges over many further k-points): 20 s on 16 vCPUs (Intel Xeon).", "r²SCAN+SOC single point with independent-particle optics (10 atoms, 90 k-points, 5,760-point k-mesh for the optics, 160 bands): 14 min on 16 vCPUs (Intel Xeon).", "r²SCAN single point with independent-particle optics (10 atoms, 90 k-points, 5,760-point k-mesh for the optics, 80 bands): 2.3 min on 16 vCPUs (Intel Xeon).", "r²SCAN single point with independent-particle optics (10 atoms, 96 k-points, 48-point k-mesh for the optics, 80 bands, k·p interpolation between the k-points): 56 s on 4 vCPUs (Intel Xeon).", "Together these used 4.6 vCPU-hours."]}}